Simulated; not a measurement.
{"formula": "CeFeGe3", "space_group": "I4mm", "property": "Bader charges", "method": {"name": "r²SCAN, with Bader's analysis of the density", "program": "our DFT code", "known_error": "In our tests on over 100 crystals, our DFT code's and VASP's mean charges of an element differed by 0.01 e in the median, and by about 0.3 e at most, in perchlorates, where our DFT code's match a calculation with all the electrons."}, "notes": ["Sites are numbered by element in the order of the structure's list, and are given only where an element's atoms differ by 0.05 e or more.", "A Bader charge is not an oxidation state: in a salt it's usually smaller, and in an alloy it also counts how the atoms share the space.", "Our own script averages the atoms' charges, and gives any maximum of the density on a bond between two like atoms of a non-metal or metalloid to those atoms.", "Electrons between the atoms, as in an electride, count as an atom's unless the density has a maximum there.", "The remaining notes are on the crystal's structure and ground state.", "r²SCAN leaves the 4f electron of trivalent Ce at the Fermi level, which can make an insulator a metal. A partly filled 4f shell has several states in r²SCAN, and a calculation can end in one that is up to 0.1 eV per atom above the lowest. r²SCAN puts the magnetic metals Cr, Fe and Co too low in energy beside many of their compounds, so one that has been made can seem unstable, most of all where that element is among its competing phases.", "r²SCAN can give a metal moments that are too large, or that the real one lacks, and can choose the wrong order."], "structure": {"cell": {"a": 4.32, "c": 9.945}, "sites": [["Ce", "2a", 0, 0, 0], ["Fe", "2a", 0, 0, 0.3273], ["Ge", "2a", 0, 0, 0.5559], ["Ge", "4b", 0, 0.5, 0.2372]], "relaxed_in": "r²SCAN", "starting_structure": "a calculated one from the Materials Project"}, "values": {"mean_charges_e": {"Ce": 1.49, "Fe": -0.21, "Ge": -0.43}, "charges_of_unlike_sites_e": {"Ge1": -0.65, "Ge2": -0.32}, "mean_basin_volumes_Å3": {"Ce": 20.5, "Fe": 13.8, "Ge": 19.5}}, "ground_state": {"method": "r²SCAN", "program": "our DFT code", "energy_above_hull_meV_per_atom": 18, "magnetic_order": "ferrimagnetic"}, "run_times": {"this_property": ["Our DFT code, r²SCAN single point with Bader charges (5 atoms, 972 k-points, spin-polarised): 2.0 min on 4 vCPUs (AMD EPYC)."]}}